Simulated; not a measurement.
{"formula": "Rb2MgTe2", "space_group": "Ibam", "property": "phonon spectrum", "method": {"name": "harmonic phonons by finite displacements in r²SCAN+rVV10", "program": "The DFT code for the forces and phonopy 4.13 for the interpolation, with our own scripts for the force constants and sums", "known_error": "In our tests of r²SCAN on insulators without moments, the highest optical frequency at Γ, without any longitudinal shift, was typically 1.3% from the measured one (91 crystals) and the entropy at 298 K 1.2% (62), with nine in ten within about 6 and 4%, but one soft polar mode was 30% too low."}, "notes": ["The force constants are from frozen waves at 5 distinct wavevectors, on a superlattice that is at least 14 Å across.", "The LO–TO splitting is from Born charges and ε∞ found by perturbation theory with r²SCAN.", "The sums over the modes are given whether or not the crystal survives to each temperature, and leave out anharmonicity and thermal expansion.", "An instability between the calculated wavevectors could be missed, as could a weak one to a uniform strain.", "The Debye temperature is that of a Debye spectrum with the same mean frequency, and can lie far from the usual one, which rests on the sound waves.", "The dispersion's lines are in the reciprocal axes of the conventional cell, and run from Γ up to the wave that doubles the primitive cell. A point with * is interpolated, which is least sure for the lowest branches, and can make a real mode imaginary. At ζ = 0 the longitudinal modes have their shift for that direction.", "Wavevectors q are in the reciprocal axes of the conventional cell. After ≡ comes the shortest equivalent one.", "The values leave out spin–orbit coupling.", "The remaining notes are on the crystal's structure and ground state.", "The gap in r²SCAN+rVV10 is typically 20 to 30% too narrow, by our tests."], "values": {"has_imaginary_modes": false, "highest_frequency_cm-1": 290, "optical_frequencies_at_gamma_cm-1": [43, 50, 54, 55, 60, 61, 64, 66, 69, 69, 71, 72, 73, 79, 80, 84, 89, 92, 103, 108, 125, 213, 216, 233, 254, 257, 287], "frequencies_at_zone_boundary_cm-1": {"q = (0, 0, 1) ≡ (0, 1, 0)": [14, 17, 20, 46, 48, 50, 58, 60, 63, 64, 68, 71, 72, 74, 76, 78, 78, 82, 82, 85, 87, 101, 108, 127, 213, 216, 233, 259, 269, 290], "q = (1/2, 1/2, 0)": [25, 30, 31, 41, 42, 49, 52, 55, 62, 65, 66, 66, 73, 77, 78, 78, 80, 80, 84, 85, 92, 105, 108, 128, 213, 216, 233, 255, 265, 290], "q = (0, 1/2, 1/2)": [33, 33, 43, 43, 51, 51, 55, 55, 62, 62, 68, 68, 73, 73, 74, 74, 81, 81, 82, 82, 89, 89, 122, 122, 217, 217, 254, 254, 273, 273], "q = (1/2, 0, 1/2)": [34, 34, 40, 40, 50, 50, 56, 56, 59, 59, 65, 65, 69, 69, 79, 79, 82, 82, 86, 86, 90, 90, 123, 123, 217, 217, 258, 258, 267, 267]}, "dispersion_cm-1": {"(ζ, 0, 0)": {"ζ = 0": [0, 0, 0, 43, 50, 54, 55, 60, 61, 65, 66, 69, 71, 72, 73, 79, 79, 79, 84, 89, 103, 104, 108, 125, 213, 216, 233, 257, 266, 287], "ζ = 1/2*": [25, 25, 34, 41, 44, 47, 52, 55, 58, 66, 67, 70, 75, 77, 78, 78, 79, 80, 81, 90, 90, 104, 108, 128, 213, 216, 233, 256, 264, 290], "ζ = 1": [14, 17, 20, 46, 48, 50, 58, 60, 63, 64, 68, 71, 72, 74, 76, 78, 78, 82, 82, 85, 87, 101, 108, 127, 213, 216, 233, 259, 269, 290]}, "(0, ζ, 0)": {"ζ = 0": [0, 0, 0, 43, 50, 54, 55, 60, 62, 65, 66, 69, 69, 71, 72, 73, 79, 79, 84, 92, 103, 106, 108, 125, 213, 216, 233, 254, 269, 287], "ζ = 1/2*": [10, 12, 31, 34, 50, 52, 54, 61, 64, 65, 67, 69, 70, 72, 72, 78, 79, 79, 82, 90, 98, 101, 108, 126, 213, 216, 233, 257, 269, 289], "ζ = 1": [14, 17, 20, 46, 48, 50, 58, 60, 63, 64, 68, 71, 72, 74, 76, 78, 78, 82, 82, 85, 87, 101, 108, 127, 213, 216, 233, 259, 269, 290]}, "(0, 0, ζ)": {"ζ = 0": [0, 0, 0, 43, 50, 54, 55, 60, 61, 65, 66, 69, 69, 72, 73, 79, 79, 84, 85, 89, 92, 103, 108, 125, 213, 216, 254, 257, 266, 287], "ζ = 1/2*": [27, 31, 41, 47, 54, 55, 55, 56, 63, 63, 66, 67, 67, 71, 78, 80, 81, 81, 82, 82, 87, 88, 121, 122, 217, 217, 254, 255, 268, 276], "ζ = 1": [14, 17, 20, 46, 48, 50, 58, 60, 63, 64, 68, 71, 72, 74, 76, 78, 78, 82, 82, 85, 87, 101, 108, 127, 213, 216, 233, 259, 269, 290]}}, "density_of_states": {"bin_width_cm-1": 20, "percent_of_modes": [1, 9, 18, 28, 17, 3, 4, 0, 0, 0, 7, 1, 6, 4, 2]}, "mean_frequency_cm-1": 104, "mean_frequency_by_element_cm-1": {"Rb": 66, "Mg": 231, "Te": 80}, "debye_temperature_of_the_mean_frequency_K": 200, "widest_gap_cm-1": 85, "branch_groups": [{"branches": 24, "range_cm-1": [0, 128], "kinetic_energy_percent": {"Rb": 50, "Te": 48}}, {"branches": 2, "range_cm-1": [213, 218], "kinetic_energy_percent": {"Mg": 92}}, {"branches": 4, "range_cm-1": [233, 290], "kinetic_energy_percent": {"Mg": 91}}], "zero_point_energy_meV_per_atom": 19.4, "vibrational_free_energy_meV_per_atom": {"50 K": 17, "100 K": 8, "200 K": -25, "298 K": -69, "600 K": -249, "1000 K": -547}, "vibrational_entropy_J_per_K_mol_atoms": {"50 K": 11.1, "100 K": 23.2, "200 K": 38.5, "298 K": 48.0, "600 K": 65.1, "1000 K": 77.8}, "isochoric_heat_capacity_J_per_K_mol_atoms": {"50 K": 14.6, "100 K": 20.2, "200 K": 23.4, "298 K": 24.2, "600 K": 24.7, "1000 K": 24.9}, "isochoric_specific_heat_at_298_K_J_per_g_K": 0.268, "mean_on_site_force_constant_N_per_m": {"Rb": 24, "Mg": 81, "Te": 63}, "rms_displacement_along_one_axis_at_298_K_Å": {"Rb": 0.177, "Mg": 0.146, "Te": 0.157}, "rms_displacement_along_one_axis_at_0_K_Å": {"Rb": 0.058, "Mg": 0.062, "Te": 0.047}, "rms_displacement_by_axis_at_298_K_Å": {"Rb": {"a": 0.183, "b": 0.176, "c": 0.173}, "Mg": {"a": 0.149, "b": 0.153, "c": 0.134}, "Te": {"a": 0.17, "b": 0.159, "c": 0.141}}}, "structure": {"cell": {"a": 7.701, "b": 14.654, "c": 7.117}, "sites": [["Rb", "8j", 0.1701, 0.355, 0], ["Mg", "4a", 0, 0, 0.25], ["Te", "8j", 0.1963, 0.1063, 0]], "relaxed_in": "r²SCAN+rVV10", "starting_structure": "a calculated one, made by putting other elements into a structure from the Materials Project or the Crystallography Open Database and relaxing it with the learned potential PET-OMat"}, "ground_state": {"method": "r²SCAN+rVV10", "program": "dft", "energy_above_hull_meV_per_atom": 0, "magnetic_order": "none"}, "notes_on_the_results": {"notes": ["The optical frequencies at Γ are without the shift of the longitudinal modes, which takes none above the highest.", "The zone's boundary is listed only where a wave doubles the cell. The softest mode there has 60% of its kinetic energy on Te and 35% on Rb, and moves the atoms mostly along c."]}, "run_times": {"this_property": ["r²SCAN+rVV10 single point (10 atoms, 4×4×4 k-mesh): 16 s on 4 vCPUs (Intel Xeon).", "r²SCAN+rVV10 single point, 41 runs: from 5 s (10 atoms, 4×4×4 k-mesh) to 46 s (20 atoms, 32 k-points) on 16 vCPUs, summing to 16 min.", "r²SCAN DFPT permittivity and Born charges with their ground state (10 atoms, 48 k-points, further k-points of its own for the field's response): 46 s on 16 vCPUs (Intel Xeon).", "phonopy, phonon spectrum and thermal properties from given force constants (10 atoms): 3 s on 4 vCPUs (Intel Xeon).", "phonopy, phonon density of states from given force constants (10 atoms): 2 s on 4 vCPUs (Intel Xeon).", "phonopy, phonon dispersion from given force constants (10 atoms): 2 s on 4 vCPUs (Intel Xeon).", "Together these used 4.5 vCPU-hours."]}}